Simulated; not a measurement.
{"formula": "Sc3IrGa2", "space_group": "P4/mmm", "property": "optical response and colour of a metal", "method": {"name": "r²SCAN", "program": "dft", "known_error": "In our tests on 21 metals, its reflectance near 633 nm missed the measured one by 4 percentage points in the median, but by 19 to 28 in copper, TiN and AuAl₂, and in an earlier test by 38 in VN."}, "notes": ["The spectrum is that of independent particles, without local fields or spin–orbit coupling. The free electrons' damping isn't calculated, but taken as 0.1 eV. The transitions between bands are smeared by 0.1 eV, and their lifetimes, which would smooth peaks and dips, are left out.", "A reflectance is a flat surface's at normal incidence, and the colour is that of its mirror reflection in daylight. They and ε are means over polarisations. The film is free-standing and has that mean ε, and the sunlight is AM1.5G. The sphere is far smaller than the wavelength, and a value for a range is a mean over photon energy.", "The lowest plasmon is taken as the first energy at which ε₁ rises through zero with an ε₂ under 2, or under 5 if that zero is sharp. The strongest peak of energy loss can lie far higher. Over 8 eV ε₁ often grazes zero, so the plasmon can be many eV wide, and another zero could have counted. Its energy hasn't been tested against measurement."], "structure": {"cell": {"a": 3.308, "c": 9.836}, "sites": [["Sc", "1a", 0, 0, 0], ["Sc", "2g", 0, 0, 0.3438], ["Ir", "1d", 0.5, 0.5, 0.5], ["Ga", "2h", 0.5, 0.5, 0.172]], "relaxed_in": "r²SCAN", "starting_structure": "a calculated one from the Alexandria database"}, "values": {"unscreened_plasma_energy_of_free_electrons_eV": 3.87, "least_unscreened_plasma_energy_over_polarisations_eV": 3.45, "polarisation_of_plasmon_and_onset": "across c", "lowest_plasmon_eV": 14.27, "interband_onset_eV": null, "reflectance_percent": {"450 nm": 53, "550 nm": 56, "633 nm": 58, "650 nm": 58}, "permittivity_at_633_nm": {"ε1": -0.52, "ε2": 25}, "interband_ε2": {"0.5 eV": 20, "0.75 eV": 24, "1 eV": 24, "1.25 eV": 30, "1.5 eV": 37, "2 eV": 24, "3 eV": 12, "5 eV": 11}, "plasmonic_quality_−ε1/ε2_at_633_nm": 0.02, "colour_CIELAB": {"L*": 80, "a*": 0, "b*": 3, "C*": 3}, "sunlight_absorbed_by_an_opaque_piece_percent": 44, "daylight_through_a_10_nm_film_percent": 20, "width_of_hyperbolic_range_eV": 0.0, "absorption_of_a_small_sphere_in_water_um2_per_um3": {"400 to 700 nm": 15, "700 to 1350 nm": 3.8}, "mean_interband_ε2_from_800_to_2500_nm": 27}, "ground_state": {"method": "r²SCAN", "program": "dft", "energy_above_hull_meV_per_atom": 22, "magnetic_order": "none"}, "notes_on_the_results": {"notes": ["The free electrons' plasma energy is 3.87 eV (4.1 across c and 3.5 along c). The plasmon is given for light polarised across c, where the crystal conducts best. That polarisation's ε₁ first rises through zero at 0.71 eV, but with an ε₂ of 27 that is too damped to count as a plasmon. The lowest zero that is sharp, or has little loss, is the plasmon at 14.27 eV.", "Up to 8 eV, the mean ε₂ of the transitions between bands has local peaks of 38 at 1.4 eV and 15 at 4.6 eV. For light polarised across c, the ε₂ of the transitions between bands is already over 1 at 0.3 eV, the lowest energy that is looked at, so no onset is given. A clear window, in which it stays under 1 just above the plasmon, is looked for only where the plasmon lies under 5 eV.", "At 633 nm, by axis, ε is 0.31 + 25i across c and −2.2 + 25i along c.", "The absorption of a small sphere of it in water has no strong, clear peak between 0.5 and 5 eV, but rises to 49 μm² per μm³ by 5 eV. The sphere's plasmon needs ε₁ near −3.5 and a small ε₂.", "From 1.53 eV to 1.99 eV, ε₁ is negative for one polarisation and positive for another, and that is the widest of several such stretches. But to count as hyperbolic it has to be larger in size than ε₂ in both, and no such range is 0.05 eV wide. Within that stretch it comes nearest at 1.67 eV, where ε is 2.5 + 31i across c and −2.5 + 32i along c."]}, "run_times": {"this_property": ["r²SCAN single point with independent-particle optics (6 atoms, 588 k-points, 147-point k-mesh for the optics, 93 bands, k·p interpolation between the k-points): 45 s on 4 vCPUs (AMD EPYC)."]}}